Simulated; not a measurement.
{"formula": "C21H12ClN3O", "space_group": "P-1", "property": "band gap", "method": {"name": "HSE06, without phonons or spin–orbit coupling, but for the values that name the coupling", "program": "dft", "known_error": ""}, "notes": ["HSE06's band edges were sought on its k-mesh, at points where the ground state's bands lie at or near their edges, and where its own levels pointed to a narrower gap. So a place that symmetry doesn't fix is usually taken from those bands, and is only rough.", "Coordinates of k are in the reciprocal axes of the conventional cell."], "structure": {"cell": {"a": 8.727, "b": 10.27, "c": 11.01, "alpha": 99.61, "beta": 97.18, "gamma": 117.79}, "sites": [["C", "2i", 0.0104, 0.2932, 0.4887], ["C", "2i", 0.0127, 0.3606, 0.2866], ["C", "2i", 0.0672, 0.7415, 0.4098], ["C", "2i", 0.0722, 0.676, 0.6126], ["C", "2i", 0.1564, 0.2386, 0.8756], ["C", "2i", 0.1717, 0.3786, 0.9249], ["C", "2i", 0.1746, 0.2972, 0.4851], ["C", "2i", 0.2295, 0.7463, 0.41], ["C", "2i", 0.2339, 0.6802, 0.6099], ["C", "2i", 0.2714, 0.2311, 0.8017], ["C", "2i", 0.2927, 0.6841, 0.058], ["C", "2i", 0.3018, 0.5115, 0.9015], ["C", "2i", 0.2958, 0.825, 0.111], ["C", "2i", 0.2956, 0.8653, 0.2392], ["C", "2i", 0.2966, 0.9231, 0.0363], ["C", "2i", 0.2946, 0.9975, 0.2913], ["C", "2i", 0.2955, 0.0552, 0.0872], ["C", "2i", 0.2931, 0.0915, 0.2145], ["C", "2i", 0.3115, 0.7141, 0.5088], ["C", "2i", 0.4021, 0.3611, 0.7773], ["C", "2i", 0.4155, 0.5004, 0.8265], ["H", "2i", 0.0014, 0.7633, 0.3322], ["H", "2i", 0.0539, 0.136, 0.8926], ["H", "2i", 0.0812, 0.3844, 0.9814], ["H", "2i", 0.2666, 0.6043, 0.1174], ["H", "2i", 0.2982, 0.658, 0.6882], ["H", "2i", 0.2975, 0.8921, 0.9376], ["H", "2i", 0.2961, 0.0279, 0.3908], ["H", "2i", 0.2904, 0.1937, 0.2554], ["H", "2i", 0.2978, 0.1305, 0.0287], ["H", "2i", 0.4359, 0.7158, 0.5054], ["H", "2i", 0.4901, 0.3531, 0.7193], ["H", "2i", 0.5174, 0.6028, 0.8088], ["O", "2i", 0.3128, 0.7743, 0.3134], ["N", "2i", 0.0889, 0.392, 0.2077], ["N", "2i", 0.3075, 0.3004, 0.479], ["N", "2i", 0.319, 0.6541, 0.9471], ["Cl", "2i", 0.2467, 0.0543, 0.7347]], "relaxed_in": "r²SCAN+rVV10", "starting_structure": "a measured one from the Crystallography Open Database"}, "values": {"band_gap_eV": 3.06, "gap_type": "indirect", "valence_top_at": "Γ", "conduction_bottom_at": "near k = (0.53, −0.2, 0.31)", "least_direct_gap_eV": 3.1, "least_direct_gap_at": "zone-boundary point k = (0, 0.5, −0.5)", "band_gap_with_spin_orbit_eV": 3.06}, "ground_state": {"method": "r²SCAN+rVV10", "program": "dft", "energy_above_hull_meV_per_atom": 326, "band_gap_eV": 2.34, "magnetic_order": "none"}, "notes_on_the_results": {"notes": ["Spin–orbit coupling doesn't change the gap in r²SCAN on this structure, and so is taken not to change HSE06's.", "The remaining notes are on the crystal's structure and ground state.", "Its volume ends 6% smaller than in the measured structure from which it began. The calculation leaves out thermal and zero-point expansion."]}, "run_times": {"this_property": ["HSE06 single point with band energies (76 atoms, 12 k-points, bands at 7 k-points): 76 s on 32 vCPUs (Intel Xeon).", "r²SCAN single point, 2 runs (76 atoms): 12 s (18 k-points) and 29 s (60 k-points) on 16 vCPUs (Intel Xeon).", "r²SCAN single point with band energies, 2 runs (76 atoms, 18 k-points): 38 s (bands at 52 k-points) and 67 s (bands at 95 k-points) on 16 vCPUs (Intel Xeon).", "r²SCAN+SOC single point with band energies (76 atoms, 18 k-points, with a search for the band edges over many further k-points): 82 s on 16 vCPUs (Intel Xeon).", "Together these used 1.7 vCPU-hours.", "Of these, the runs added for a study of the band edges with spin–orbit coupling (methods run: r²SCAN, r²SCAN+SOC) used 61 vCPU-minutes.", "A calculation may also rest on runs that weren't added for it."]}}